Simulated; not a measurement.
{"formula": "KLiSe", "space_group": "P4/nmm", "property": "phonon spectrum", "method": {"name": "harmonic phonons by finite displacements in r²SCAN", "program": "The DFT code for the forces and phonopy 4.13 for the interpolation, with our own scripts for the force constants and sums", "known_error": "In our tests of r²SCAN on insulators without moments, the highest optical frequency at Γ, without any longitudinal shift, was typically 1.3% from the measured one (91 crystals) and the entropy at 298 K 1.2% (62), with nine in ten within about 6 and 4%, but one soft polar mode was 30% too low."}, "notes": ["The force constants are from frozen waves at 10 distinct wavevectors, on a superlattice that is at least 17 Å across.", "The LO–TO splitting is from Born charges and ε∞ found by perturbation theory with r²SCAN.", "The optical frequencies at Γ are without the shift of the longitudinal modes.", "The sums over the modes are given whether or not the crystal survives to each temperature, and leave out anharmonicity and thermal expansion.", "An instability between the calculated wavevectors could be missed, as could a weak one to a uniform strain.", "The Debye temperature is that of a Debye spectrum with the same mean frequency, and can lie far from the usual one, which rests on the sound waves.", "The dispersion's lines are in the reciprocal axes of the conventional cell, and run from Γ up to the wave that doubles the primitive cell. A point with * is interpolated, which is least sure for the lowest branches, and can make a real mode imaginary. At ζ = 0 the longitudinal modes have their shift for that direction.", "The remaining notes are on the crystal's structure and ground state.", "The gap in r²SCAN is typically 20 to 30% too narrow, by our tests."], "caution": "The crystal's structure or ground state is in some doubt; see the notes after the results.", "values": {"has_imaginary_modes": false, "highest_frequency_cm-1": 388, "optical_frequencies_at_gamma_cm-1": [92, 92, 116, 119, 120, 120, 130, 130, 135, 271, 271, 298, 321, 321, 372], "highest_longitudinal_frequency_at_gamma_cm-1": 388, "frequencies_at_zone_boundary_cm-1": {"Z": [36, 36, 77, 79, 79, 86, 125, 125, 130, 130, 135, 165, 271, 271, 298, 321, 321, 388], "R": [72, 72, 94, 94, 97, 97, 107, 107, 138, 138, 144, 144, 299, 299, 304, 304, 341, 341], "A": [84, 84, 101, 101, 110, 110, 123, 123, 131, 131, 140, 140, 258, 258, 299, 299, 374, 374], "M": [87, 87, 98, 98, 111, 111, 120, 120, 126, 126, 145, 145, 258, 258, 299, 299, 380, 380], "X": [90, 90, 93, 93, 100, 100, 108, 108, 122, 122, 146, 146, 299, 299, 305, 305, 340, 340]}, "dispersion_cm-1": {"(ζ, 0, 0)": {"ζ = 0": [0, 0, 0, 92, 92, 116, 119, 120, 130, 130, 135, 143, 271, 298, 321, 321, 331, 372], "ζ = 1/8*": [22, 28, 39, 93, 95, 115, 117, 119, 128, 132, 132, 146, 274, 298, 320, 321, 331, 368], "ζ = 1/4*": [46, 53, 74, 96, 97, 106, 117, 121, 125, 126, 134, 149, 281, 299, 315, 316, 332, 359], "ζ = 3/8*": [70, 75, 96, 97, 100, 105, 111, 113, 114, 131, 138, 149, 290, 301, 308, 310, 334, 349], "ζ = 1/2": [90, 90, 93, 93, 100, 100, 108, 108, 122, 122, 146, 146, 299, 299, 305, 305, 340, 340]}, "(ζ, ζ, 0)": {"ζ = 0": [0, 0, 0, 92, 92, 116, 119, 120, 130, 130, 135, 143, 271, 298, 321, 321, 331, 372], "ζ = 1/8*": [30, 35, 57, 95, 99, 112, 118, 119, 127, 129, 132, 148, 268, 299, 313, 324, 337, 365], "ζ = 1/4": [61, 64, 96, 97, 110, 112, 115, 118, 119, 126, 137, 148, 265, 292, 298, 320, 354, 359], "ζ = 3/8*": [82, 85, 94, 102, 105, 108, 119, 122, 126, 134, 138, 142, 261, 268, 298, 305, 371, 372], "ζ = 1/2": [87, 87, 98, 98, 111, 111, 120, 120, 126, 126, 145, 145, 258, 258, 299, 299, 380, 380]}, "(0, 0, ζ)": {"ζ = 0": [0, 0, 0, 92, 92, 119, 120, 120, 130, 130, 135, 163, 271, 271, 298, 321, 321, 388], "ζ = 1/8*": [12, 12, 21, 90, 90, 116, 121, 121, 130, 130, 135, 164, 271, 271, 298, 321, 321, 388], "ζ = 1/4*": [24, 24, 42, 86, 86, 109, 122, 122, 131, 131, 135, 164, 271, 271, 298, 322, 322, 388], "ζ = 3/8*": [32, 32, 62, 81, 81, 97, 124, 124, 130, 130, 135, 164, 271, 271, 298, 321, 321, 388], "ζ = 1/2": [36, 36, 77, 79, 79, 86, 125, 125, 130, 130, 135, 165, 271, 271, 298, 321, 321, 388]}}, "density_of_states": {"bin_width_cm-1": 20, "percent_of_modes": [0, 1, 2, 7, 14, 19, 18, 6, 0, 0, 0, 0, 0, 6, 7, 9, 4, 4, 5, 0]}, "mean_frequency_cm-1": 177, "mean_frequency_by_element_cm-1": {"K": 115, "Li": 307, "Se": 109}, "debye_temperature_of_the_mean_frequency_K": 339, "widest_gap_cm-1": 93, "branch_groups": [{"branches": 12, "range_cm-1": [0, 165], "kinetic_energy_percent": {"K": 49, "Se": 49}}, {"branches": 6, "range_cm-1": [258, 388], "kinetic_energy_percent": {"Li": 97}}], "zero_point_energy_meV_per_atom": 32.9, "vibrational_free_energy_meV_per_atom": {"50 K": 32, "100 K": 28, "200 K": 8, "298 K": -22, "600 K": -157, "1000 K": -395}, "vibrational_entropy_J_per_K_mol_atoms": {"50 K": 3.9, "100 K": 12.1, "200 K": 25.0, "298 K": 33.9, "600 K": 50.7, "1000 K": 63.3}, "isochoric_heat_capacity_J_per_K_mol_atoms": {"50 K": 8.1, "100 K": 15.5, "200 K": 21.3, "298 K": 23.1, "600 K": 24.5, "1000 K": 24.8}, "isochoric_specific_heat_at_298_K_J_per_g_K": 0.555, "mean_on_site_force_constant_N_per_m": {"K": 33, "Li": 40, "Se": 63}, "rms_displacement_along_one_axis_at_298_K_Å": {"K": 0.139, "Li": 0.139, "Se": 0.112}, "rms_displacement_along_one_axis_at_0_K_Å": {"K": 0.064, "Li": 0.093, "Se": 0.047}, "rms_displacement_by_axis_at_298_K_Å": {"K": {"c": 0.144, "perpendicular to c": 0.137}, "Li": {"c": 0.14, "perpendicular to c": 0.138}, "Se": {"c": 0.121, "perpendicular to c": 0.108}}}, "structure": {"origin_choice": 2, "cell": {"a": 4.498, "c": 7.227}, "sites": [["K", "2c", 0.25, 0.25, 0.3387], ["Li", "2a", 0.75, 0.25, 0], ["Se", "2c", 0.25, 0.25, 0.8076]], "relaxed_in": "r²SCAN", "starting_structure": "a measured one from the Crystallography Open Database"}, "ground_state": {"method": "r²SCAN", "program": "dft", "energy_above_hull_meV_per_atom": 0, "magnetic_order": "none"}, "notes_on_the_results": {"notes": ["The zone's boundary is listed only where a wave doubles the cell. The softest mode there has 72% of its kinetic energy on Se and 22% on K, and moves the atoms mostly perpendicular to c.", "The remaining notes are on the crystal's structure and ground state.", "Learned potentials relaxed some other structures of this formula and put them higher, and DFT didn't calculate them, so one may still be lower."]}, "run_times": {"this_property": ["r²SCAN single point, 7 runs (6 atoms, 256 k-points): 8 to 31 s each on 4 vCPUs (AMD EPYC), summing to 2.9 min.", "r²SCAN single point, 30 runs: from 13 s (12 atoms, 128 k-points) to 40 s (24 atoms, 64 k-points) on 16 vCPUs (AMD EPYC), summing to 12 min.", "r²SCAN DFPT permittivity and Born charges with their ground state (6 atoms, 64 k-points, further k-points of its own for the field's response): 16 s on 4 vCPUs (AMD EPYC).", "phonopy, phonon spectrum and thermal properties from given force constants (6 atoms): 2 s on 4 vCPUs (AMD EPYC).", "phonopy, phonon density of states from given force constants (6 atoms): 2 s on 4 vCPUs (AMD EPYC).", "phonopy, phonon dispersion from given force constants (6 atoms): 2 s on 4 vCPUs (AMD EPYC).", "Together these used 3.4 vCPU-hours."]}}